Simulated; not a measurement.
{"formula": "Mg5Si2O8F2", "space_group": "P2_1/c", "property": "infrared spectrum", "method": {"name": "r²SCAN, from the harmonic vibrations at Γ and the Born charges", "program": "dft", "known_error": "In our tests of r²SCAN on 200 measured infrared and Raman lines of 41 crystals, half of the frequencies were within 1.6% and nine in ten within 7%, soft ones worst, but no intensity was compared with a measurement."}, "notes": ["By symmetry, the optical modes are 24Ag + 24Bg, seen in Raman spectra alone; and 26Au + 25Bu, seen in infrared spectra alone.", "Only a few kinds of bond are examined in naming a mode's motion, so it may also stretch others.", "The lines are at their harmonic, transverse frequencies. Stability away from Γ wasn't calculated. Intensities are areas, averaged over directions and for a mole of the formula as it's written. A relative one has the largest as 100, and is null where symmetry forbids the line. Brackets give the direction of the field that is absorbed. Only the main shares of the kinetic energy are given.", "The remaining notes are on the crystal's structure and ground state.", "The gap in r²SCAN is typically 20 to 30% too narrow, by our tests."], "caution": "Some of these results are doubtful; see the notes after them.", "structure": {"cell": {"a": 7.784, "b": 4.726, "c": 10.232, "beta": 109.22}, "sites": [["Mg", "2a", 0, 0, 0], ["Mg", "4e", 0.1983, 0.0077, 0.3282], ["Mg", "4e", 0.4202, 0.0077, 0.1128], ["Si", "4e", 0.2041, 0.5768, 0.1443], ["O", "4e", 0.026, 0.725, 0.1678], ["O", "4e", 0.2066, 0.2353, 0.1453], ["O", "4e", 0.2079, 0.7218, 0.9991], ["O", "4e", 0.3762, 0.731, 0.2604], ["F", "4e", 0.3944, 0.2235, 0.9399]], "relaxed_in": "r²SCAN", "starting_structure": "a measured one from the Crystallography Open Database"}, "values": {"infrared_active_lines": 51, "strongest_line_cm-1": 976, "its_intensity_km_per_mol": 1255, "total_intensity_km_per_mol": 9061, "highest_polar_longitudinal_frequency_cm-1": 1065, "lines": [{"frequency_cm-1": 153, "symmetry": "Au (∥ b)", "relative_intensity": 2, "raman_active": false, "kinetic_energy": "Mg 39%, F 27%, O 24%"}, {"frequency_cm-1": 156, "symmetry": "Ag", "relative_intensity": null, "raman_active": true, "kinetic_energy": "Mg 39%, O 37%, Si 17%"}, {"frequency_cm-1": 156, "symmetry": "Bg", "relative_intensity": null, "raman_active": true, "kinetic_energy": "O 40%, Mg 35%, Si 20%"}, {"frequency_cm-1": 161, "symmetry": "Bu (⊥ b)", "relative_intensity": 1, "raman_active": false, "kinetic_energy": "Mg 34%, O 31%, F 21%"}, {"frequency_cm-1": 175, "symmetry": "Au (∥ b)", "relative_intensity": 0, "raman_active": false, "kinetic_energy": "Mg 33%, O 32%, Si 19%"}, {"frequency_cm-1": 181, "symmetry": "Ag", "relative_intensity": null, "raman_active": true, "kinetic_energy": "O 35%, Mg 28%, Si 22%"}, {"frequency_cm-1": 185, "symmetry": "Bg", "relative_intensity": null, "raman_active": true, "kinetic_energy": "F 45%, O 23%, Mg 22%"}, {"frequency_cm-1": 194, "symmetry": "Au (∥ b)", "relative_intensity": 0, "raman_active": false, "kinetic_energy": "F 48%, Mg 30%, O 20%"}, {"frequency_cm-1": 199, "symmetry": "Bu (⊥ b)", "relative_intensity": 3, "raman_active": false, "kinetic_energy": "F 50%, Mg 28%, O 17%"}, {"frequency_cm-1": 201, "symmetry": "Ag", "relative_intensity": null, "raman_active": true, "kinetic_energy": "F 58%, O 19%"}, {"frequency_cm-1": 214, "symmetry": "Bg", "relative_intensity": null, "raman_active": true, "kinetic_energy": "O 48%, Mg 25%"}, {"frequency_cm-1": 218, "symmetry": "Bu (⊥ b)", "relative_intensity": 3, "raman_active": false, "kinetic_energy": "Mg 53%, O 23%, F 18%"}, {"frequency_cm-1": 222, "symmetry": "Bg", "relative_intensity": null, "raman_active": true, "kinetic_energy": "O 51%, Mg 28%"}, {"frequency_cm-1": 224, "symmetry": "Bg", "relative_intensity": null, "raman_active": true, "kinetic_energy": "Mg 32%, F 29%, O 27%"}, {"frequency_cm-1": 226, "symmetry": "Au (∥ b)", "relative_intensity": 0, "raman_active": false, "kinetic_energy": "Mg 38%, F 28%, O 23%"}, {"frequency_cm-1": 234, "symmetry": "Bu (⊥ b)", "relative_intensity": 0, "raman_active": false, "kinetic_energy": "Mg 47%, F 34%"}, {"frequency_cm-1": 235, "symmetry": "Ag", "relative_intensity": null, "raman_active": true, "kinetic_energy": "Mg 56%, O 22%, F 18%"}, {"frequency_cm-1": 247, "symmetry": "Au (∥ b)", "relative_intensity": 0, "raman_active": false, "kinetic_energy": "Mg 58%, O 22%, F 17%"}, {"frequency_cm-1": 253, "symmetry": "Ag", "relative_intensity": null, "raman_active": true, "kinetic_energy": "O 55%, Mg 22%, F 17%"}, {"frequency_cm-1": 260, "symmetry": "Bg", "relative_intensity": null, "raman_active": true, "kinetic_energy": "Mg 62%, F 20%"}, {"frequency_cm-1": 264, "symmetry": "Au (∥ b)", "relative_intensity": 0, "raman_active": false, "kinetic_energy": "Mg 78%, O 18%"}, {"frequency_cm-1": 266, "symmetry": "Ag", "relative_intensity": null, "raman_active": true, "kinetic_energy": "O 38%, Si 23%, F 20%"}, {"frequency_cm-1": 270, "symmetry": "Bu (⊥ b)", "relative_intensity": 7, "raman_active": false, "kinetic_energy": "Mg 59%, O 15%"}, {"frequency_cm-1": 277, "symmetry": "Au (∥ b)", "relative_intensity": 1, "raman_active": false, "kinetic_energy": "O 38%, Si 24%, Mg 23%"}, {"frequency_cm-1": 281, "symmetry": "Ag", "relative_intensity": null, "raman_active": true, "kinetic_energy": "Mg 58%, O 21%"}, {"frequency_cm-1": 286, "symmetry": "Bu (⊥ b)", "relative_intensity": 7, "raman_active": false, "kinetic_energy": "Mg 61%, O 28%", "motion": "stretches Mg–O"}, {"frequency_cm-1": 288, "symmetry": "Bg", "relative_intensity": null, "raman_active": true, "kinetic_energy": "Mg 35%, O 33%, F 24%"}, {"frequency_cm-1": 299, "symmetry": "Bu (⊥ b)", "relative_intensity": 1, "raman_active": false, "kinetic_energy": "Mg 72%, O 18%", "motion": "stretches Mg–O"}, {"frequency_cm-1": 301, "symmetry": "Au (∥ b)", "relative_intensity": 2, "raman_active": false, "kinetic_energy": "Mg 56%, O 35%", "motion": "stretches Mg–O"}, {"frequency_cm-1": 303, "symmetry": "Ag", "relative_intensity": null, "raman_active": true, "kinetic_energy": "O 62%, Mg 30%"}, {"frequency_cm-1": 306, "symmetry": "Au (∥ b)", "relative_intensity": 0, "raman_active": false, "kinetic_energy": "Mg 61%, O 29%"}, {"frequency_cm-1": 309, "symmetry": "Bu (⊥ b)", "relative_intensity": 9, "raman_active": false, "kinetic_energy": "O 50%, Mg 41%", "motion": "stretches Mg–O"}, {"frequency_cm-1": 321, "symmetry": "Bg", "relative_intensity": null, "raman_active": true, "kinetic_energy": "Mg 38%, O 32%, F 24%"}, {"frequency_cm-1": 324, "symmetry": "Au (∥ b)", "relative_intensity": 5, "raman_active": false, "kinetic_energy": "Mg 52%, O 29%", "motion": "stretches Mg–O"}, {"frequency_cm-1": 326, "symmetry": "Ag", "relative_intensity": null, "raman_active": true, "kinetic_energy": "O 44%, Mg 38%"}, {"frequency_cm-1": 332, "symmetry": "Ag", "relative_intensity": null, "raman_active": true, "kinetic_energy": "O 53%, Mg 41%", "motion": "stretches Mg–O"}, {"frequency_cm-1": 335, "symmetry": "Au (∥ b)", "relative_intensity": 7, "raman_active": false, "kinetic_energy": "Mg 60%, O 31%", "motion": "stretches Mg–O"}, {"frequency_cm-1": 336, "symmetry": "Bu (⊥ b)", "relative_intensity": 44, "raman_active": false, "kinetic_energy": "Mg 48%, O 30%, F 21%"}, {"frequency_cm-1": 340, "symmetry": "Bg", "relative_intensity": null, "raman_active": true, "kinetic_energy": "Mg 38%, O 38%, F 18%"}, {"frequency_cm-1": 347, "symmetry": "Ag", "relative_intensity": null, "raman_active": true, "kinetic_energy": "Mg 51%, F 27%, O 15%"}, {"frequency_cm-1": 351, "symmetry": "Bg", "relative_intensity": null, "raman_active": true, "kinetic_energy": "O 54%, Mg 37%", "motion": "stretches Mg–O"}, {"frequency_cm-1": 356, "symmetry": "Bu (⊥ b)", "relative_intensity": 29, "raman_active": false, "kinetic_energy": "Mg 54%, F 24%, O 22%", "motion": "stretches Mg–O and Mg–F"}, {"frequency_cm-1": 366, "symmetry": "Au (∥ b)", "relative_intensity": 0, "raman_active": false, "kinetic_energy": "Mg 44%, F 34%, O 19%", "motion": "stretches Mg–F"}, {"frequency_cm-1": 369, "symmetry": "Bg", "relative_intensity": null, "raman_active": true, "kinetic_energy": "O 60%, Mg 30%"}, {"frequency_cm-1": 371, "symmetry": "Bu (⊥ b)", "relative_intensity": 32, "raman_active": false, "kinetic_energy": "Mg 50%, O 26%, F 22%", "motion": "stretches Mg–O"}, {"frequency_cm-1": 380, "symmetry": "Bg", "relative_intensity": null, "raman_active": true, "kinetic_energy": "Mg 56%, O 30%"}, {"frequency_cm-1": 381, "symmetry": "Ag", "relative_intensity": null, "raman_active": true, "kinetic_energy": "O 48%, Mg 33%, F 18%", "motion": "stretches Mg–O"}, {"frequency_cm-1": 385, "symmetry": "Au (∥ b)", "relative_intensity": 18, "raman_active": false, "kinetic_energy": "O 67%, Mg 27%", "motion": "stretches Mg–O"}, {"frequency_cm-1": 387, "symmetry": "Bu (⊥ b)", "relative_intensity": 4, "raman_active": false, "kinetic_energy": "O 48%, Mg 42%", "motion": "stretches Mg–O"}, {"frequency_cm-1": 390, "symmetry": "Bg", "relative_intensity": null, "raman_active": true, "kinetic_energy": "O 72%", "motion": "turns SiO₄ groups"}, {"frequency_cm-1": 391, "symmetry": "Au (∥ b)", "relative_intensity": 31, "raman_active": false, "kinetic_energy": "Mg 47%, O 32%, F 19%", "motion": "stretches Mg–O and Mg–F"}, {"frequency_cm-1": 392, "symmetry": "Ag", "relative_intensity": null, "raman_active": true, "kinetic_energy": "O 65%, Mg 31%"}, {"frequency_cm-1": 401, "symmetry": "Bu (⊥ b)", "relative_intensity": 56, "raman_active": false, "kinetic_energy": "Mg 51%, O 30%, F 18%", "motion": "stretches Mg–O and Mg–F"}, {"frequency_cm-1": 402, "symmetry": "Au (∥ b)", "relative_intensity": 13, "raman_active": false, "kinetic_energy": "Mg 40%, O 36%, F 18%"}, {"frequency_cm-1": 407, "symmetry": "Bu (⊥ b)", "relative_intensity": 0, "raman_active": false, "kinetic_energy": "O 75%, Mg 19%", "motion": "turns SiO₄ groups"}, {"frequency_cm-1": 416, "symmetry": "Au (∥ b)", "relative_intensity": 32, "raman_active": false, "kinetic_energy": "O 45%, Mg 41%", "motion": "stretches Mg–O"}, {"frequency_cm-1": 420, "symmetry": "Ag", "relative_intensity": null, "raman_active": true, "kinetic_energy": "Mg 56%, O 25%, F 15%"}, {"frequency_cm-1": 421, "symmetry": "Bg", "relative_intensity": null, "raman_active": true, "kinetic_energy": "F 58%, Mg 25%, O 15%", "motion": "stretches Mg–F"}, {"frequency_cm-1": 424, "symmetry": "Bu (⊥ b)", "relative_intensity": 5, "raman_active": false, "kinetic_energy": "Mg 44%, O 31%, F 23%", "motion": "stretches Mg–F and Mg–O"}, {"frequency_cm-1": 428, "symmetry": "Ag", "relative_intensity": null, "raman_active": true, "kinetic_energy": "F 46%, O 37%, Mg 17%", "motion": "stretches Mg–F"}, {"frequency_cm-1": 439, "symmetry": "Ag", "relative_intensity": null, "raman_active": true, "kinetic_energy": "O 59%, Mg 34%", "motion": "stretches Mg–O"}, {"frequency_cm-1": 449, "symmetry": "Bg", "relative_intensity": null, "raman_active": true, "kinetic_energy": "O 62%, Mg 26%", "motion": "stretches Mg–O"}, {"frequency_cm-1": 455, "symmetry": "Bu (⊥ b)", "relative_intensity": 18, "raman_active": false, "kinetic_energy": "Mg 65%, O 32%", "motion": "stretches Mg–O"}, {"frequency_cm-1": 458, "symmetry": "Bg", "relative_intensity": null, "raman_active": true, "kinetic_energy": "Mg 55%, O 22%, F 19%", "motion": "stretches Mg–F and Mg–O"}, {"frequency_cm-1": 460, "symmetry": "Au (∥ b)", "relative_intensity": 0, "raman_active": false, "kinetic_energy": "O 90%", "motion": "bends SiO₄ groups"}, {"frequency_cm-1": 473, "symmetry": "Bu (⊥ b)", "relative_intensity": 22, "raman_active": false, "kinetic_energy": "O 76%", "motion": "bends SiO₄ groups"}, {"frequency_cm-1": 475, "symmetry": "Au (∥ b)", "relative_intensity": 0, "raman_active": false, "kinetic_energy": "O 69%, Mg 26%", "motion": "bends SiO₄ groups"}, {"frequency_cm-1": 477, "symmetry": "Ag", "relative_intensity": null, "raman_active": true, "kinetic_energy": "O 71%, F 16%", "motion": "stretches Mg–O"}, {"frequency_cm-1": 480, "symmetry": "Bu (⊥ b)", "relative_intensity": 11, "raman_active": false, "kinetic_energy": "O 93%", "motion": "bends SiO₄ groups"}, {"frequency_cm-1": 484, "symmetry": "Bg", "relative_intensity": null, "raman_active": true, "kinetic_energy": "O 86%", "motion": "bends SiO₄ groups"}, {"frequency_cm-1": 498, "symmetry": "Au (∥ b)", "relative_intensity": 11, "raman_active": false, "kinetic_energy": "Mg 58%, O 30%", "motion": "stretches Mg–O"}, {"frequency_cm-1": 538, "symmetry": "Bu (⊥ b)", "relative_intensity": 6, "raman_active": false, "kinetic_energy": "O 66%, Mg 16%, Si 16%", "motion": "bends SiO₄ groups"}, {"frequency_cm-1": 544, "symmetry": "Au (∥ b)", "relative_intensity": 0, "raman_active": false, "kinetic_energy": "O 74%", "motion": "bends SiO₄ groups"}, {"frequency_cm-1": 548, "symmetry": "Bu (⊥ b)", "relative_intensity": 12, "raman_active": false, "kinetic_energy": "O 66%, Si 21%", "motion": "bends SiO₄ groups"}, {"frequency_cm-1": 550, "symmetry": "Ag", "relative_intensity": null, "raman_active": true, "kinetic_energy": "O 74%, Si 17%", "motion": "bends SiO₄ groups"}, {"frequency_cm-1": 564, "symmetry": "Au (∥ b)", "relative_intensity": 1, "raman_active": false, "kinetic_energy": "O 67%, Mg 18%", "motion": "bends SiO₄ groups"}, {"frequency_cm-1": 567, "symmetry": "Bg", "relative_intensity": null, "raman_active": true, "kinetic_energy": "O 72%", "motion": "bends SiO₄ groups"}, {"frequency_cm-1": 578, "symmetry": "Bg", "relative_intensity": null, "raman_active": true, "kinetic_energy": "O 84%", "motion": "bends SiO₄ groups"}, {"frequency_cm-1": 582, "symmetry": "Ag", "relative_intensity": null, "raman_active": true, "kinetic_energy": "O 80%", "motion": "bends SiO₄ groups"}, {"frequency_cm-1": 610, "symmetry": "Ag", "relative_intensity": null, "raman_active": true, "kinetic_energy": "O 73%, Si 25%", "motion": "bends SiO₄ groups"}, {"frequency_cm-1": 610, "symmetry": "Au (∥ b)", "relative_intensity": 29, "raman_active": false, "kinetic_energy": "O 67%, Si 26%", "motion": "bends SiO₄ groups"}, {"frequency_cm-1": 637, "symmetry": "Bg", "relative_intensity": null, "raman_active": true, "kinetic_energy": "O 69%, Si 22%", "motion": "bends SiO₄ groups"}, {"frequency_cm-1": 639, "symmetry": "Bu (⊥ b)", "relative_intensity": 0, "raman_active": false, "kinetic_energy": "O 65%, Si 22%", "motion": "bends SiO₄ groups"}, {"frequency_cm-1": 845, "symmetry": "Ag", "relative_intensity": null, "raman_active": true, "kinetic_energy": "O 98%", "motion": "stretches Si–O symmetrically"}, {"frequency_cm-1": 847, "symmetry": "Au (∥ b)", "relative_intensity": 2, "raman_active": false, "kinetic_energy": "O 98%", "motion": "stretches Si–O symmetrically"}, {"frequency_cm-1": 849, "symmetry": "Bu (⊥ b)", "relative_intensity": 8, "raman_active": false, "kinetic_energy": "O 95%", "motion": "stretches Si–O symmetrically"}, {"frequency_cm-1": 857, "symmetry": "Bg", "relative_intensity": null, "raman_active": true, "kinetic_energy": "O 97%", "motion": "stretches Si–O symmetrically"}, {"frequency_cm-1": 874, "symmetry": "Bg", "relative_intensity": null, "raman_active": true, "kinetic_energy": "O 60%, Si 40%", "motion": "stretches Si–O antisymmetrically"}, {"frequency_cm-1": 875, "symmetry": "Ag", "relative_intensity": null, "raman_active": true, "kinetic_energy": "O 59%, Si 40%", "motion": "stretches Si–O antisymmetrically"}, {"frequency_cm-1": 880, "symmetry": "Bu (⊥ b)", "relative_intensity": 98, "raman_active": false, "kinetic_energy": "O 62%, Si 37%", "motion": "stretches Si–O antisymmetrically"}, {"frequency_cm-1": 900, "symmetry": "Bu (⊥ b)", "relative_intensity": 85, "raman_active": false, "kinetic_energy": "O 60%, Si 38%", "motion": "stretches Si–O antisymmetrically"}, {"frequency_cm-1": 926, "symmetry": "Au (∥ b)", "relative_intensity": 0, "raman_active": false, "kinetic_energy": "O 57%, Si 41%", "motion": "stretches Si–O antisymmetrically"}, {"frequency_cm-1": 934, "symmetry": "Bg", "relative_intensity": null, "raman_active": true, "kinetic_energy": "O 57%, Si 41%", "motion": "stretches Si–O antisymmetrically"}, {"frequency_cm-1": 942, "symmetry": "Ag", "relative_intensity": null, "raman_active": true, "kinetic_energy": "O 55%, Si 43%", "motion": "stretches Si–O antisymmetrically"}, {"frequency_cm-1": 959, "symmetry": "Au (∥ b)", "relative_intensity": 1, "raman_active": false, "kinetic_energy": "O 56%, Si 41%", "motion": "stretches Si–O antisymmetrically"}, {"frequency_cm-1": 974, "symmetry": "Ag", "relative_intensity": null, "raman_active": true, "kinetic_energy": "O 56%, Si 43%", "motion": "stretches Si–O antisymmetrically"}, {"frequency_cm-1": 976, "symmetry": "Au (∥ b)", "relative_intensity": 100, "raman_active": false, "kinetic_energy": "O 55%, Si 44%", "motion": "stretches Si–O antisymmetrically"}, {"frequency_cm-1": 984, "symmetry": "Bg", "relative_intensity": null, "raman_active": true, "kinetic_energy": "O 57%, Si 43%", "motion": "stretches Si–O antisymmetrically"}, {"frequency_cm-1": 989, "symmetry": "Bu (⊥ b)", "relative_intensity": 0, "raman_active": false, "kinetic_energy": "O 54%, Si 45%", "motion": "stretches Si–O antisymmetrically"}]}, "ground_state": {"method": "r²SCAN", "program": "dft", "energy_above_hull_meV_per_atom": 0, "magnetic_order": "none"}, "notes_on_the_results": {"notes": ["The second strongest line, at 880 cm⁻¹, is 98% as strong as the strongest, so a small error could make them change places.", "The Born charges, as means over directions and each element's atoms, are 2.05 for Mg, 2.85 for Si, −1.71 for O and −1.14 for F. A line's dipole needn't follow from the mean Born charges, since their principal values run from 1.58 to 2.32 for Mg and from −2.38 to −1.36 for O."]}, "run_times": {"this_property": ["r²SCAN DFPT Γ-point phonons, permittivity and Born charges with their ground state (34 atoms, 32 k-points, further k-points of its own for the field's response): 88 s on 16 vCPUs (AMD EPYC)."]}}